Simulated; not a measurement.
{"material": "amorphous SiO₂/largely crystalline HfO₂ with an oxide layer of 75% Ge and 25% Be", "family": "dipole layers between amorphous silica and largely crystalline hafnia", "design": {"dopant": "Ge", "codopant": "Be", "share": 25}, "added_cations_1e14_per_cm2": {"Be": 1.81, "Ge": 5.44}, "method": "Learned potentials made this structure. NEP89 quenched the two films, and PET-MAD relaxed them, and then, with every mass set to 25 u, melted the middle of the stack at 5000 K, held it at 3200 K for 4.5 ps, cooled it to 1400 K in 9 ps and then to 100 K, and relaxed it. r²SCAN at 500 eV (PAW, Γ point, dipole correction) then relaxed it for up to 12 steps, towards 0.12 eV/Å. Atoms tagged 0 stayed where the potentials put them, and those tagged 2 moved as one body. The undoped stacks' and crystalline oxides' values were calculated beforehand in the DFT code, with the same PAW files. A threshold shift is the vacuum step of a blank, which is the same stack with a layer of HfO₂, less this stack's.", "check_against_measurements": "This method missed its check: for six elements, differences between mean shifts were 0.32 V off, where 0.25 was allowed and predicting no change gives 0.44. That supports a large change's direction, and not its size. The other quantities are unchecked. No measured shift was compared for Be. No measured shift was compared for Ge.", "limits": "There is no silicon channel, gate metal or fixed charge, and the layer was put at the interface by hand. The potentials have no explicit long-range electrostatics. PET-MAD's energies favour large dipoles more than r²SCAN's do, so it probably exaggerates differences between layers. The slab's free faces can set its gap. The melt's height is fixed by an assumed volume for each oxide, which the added thickness mostly repeats.", "note": "This is one small glass. Its step scatters from glass to glass by 0.6 to 1.2 V, depending on the layer, so only the mean of many is a prediction. A state's shares are as the DFT code divides it among the atoms, and another division would give other shares.", "zero_of_the_shifts": "The blank only adds HfO₂ to HfO₂, which should shift nothing, yet its vacuum step lies 0.26 ± 0.05 V from that of the stack with no layer, for an unknown cause. So the zero of these shifts is unsure by about that much, and those from the blank were mostly more negative than the measured ones. This layer's mean shift is negative from the blank and positive from the stack with no layer, so the calculation doesn't show which way it moves a threshold.", "threshold_shift_of_all_cells_V": {"mean": -0.013, "standard_error": 0.083, "cells": 125, "mean_from_the_stack_with_no_layer": 0.26}, "r2SCAN": {"vacuum_step_hafnia_less_silica_eV": -0.715, "slab_gap_eV": 3.726, "highest_filled_state_shares": {"O": 0.96, "Si": 0.0, "Hf": 0.04, "Ge": 0.0, "Be": 0.0}, "lowest_empty_state_shares": {"O": 0.57, "Si": 0.03, "Hf": 0.18, "Ge": 0.22, "Be": 0.01}, "threshold_shift_V": -0.561, "largest_force_left_eV_per_angstrom": 0.093, "dopants": {"Be": {"effective_coordination_number": 3.49, "oxygen_bond_angstrom": 1.63, "share_of_its_oxygens_on_Si": 0.25, "share_of_its_oxygens_on_Hf": 0.75}, "Ge": {"effective_coordination_number": 4.0, "oxygen_bond_angstrom": 1.757, "share_of_its_oxygens_on_Si": 0.38, "share_of_its_oxygens_on_Hf": 0.52}}, "Si_O_Si_bridges": 43, "oxygens_on_one_Si": 10, "O_O_bonds": 0}, "structure_from_the_learned_potentials": {"cell_angstrom": [10.5, 10.5, 29.0], "elements": "O O O O O O Si O Si Si Si O O O O O Si Si Si O O O O O O Si Si Si O O O Si O O O O Si O O O O Si O O O O Si Si O O Si Si O O Si O O O O O Si Si Si Si O O O Si O O O Si O O Hf O O Hf Hf Hf O O O Hf O O O O Hf O O O Hf O O Hf O O O O Hf O Hf O O Hf O O O O O O Hf Hf Hf O Hf Hf O O O Hf Hf O Hf O O O Hf O Hf O O O O O O O O Hf Hf O O Hf Ge O Ge O Ge O Ge Be O O O O O O O Ge O O O Be O Ge", "tags": "0100011001001011101011011001110111101000011011110111000011000001101010102222111211211221221221212221112212222111221111111222111212112121212222111111111111111111111111", "positions_angstrom": [[2.609, 7.785, 8.466], [7.704, 4.65, 11.492], [5.663, 5.964, 8.683], [4.306, 8.141, 6.518], [8.296, 1.01, 6.355], [8.142, 9.967, 12.648], [8.591, 3.325, 11.3], [8.242, 5.737, 7.678], [5.286, 4.387, 8.617], [0.644, 4.411, 12.315], [10.488, 8.053, 6.632], [6.395, 3.799, 7.608], [2.81, 9.951, 11.471], [2.153, 3.563, 5.898], [5.203, 3.678, 10.102], [1.421, 9.933, 9.184], [4.292, 6.14, 12.617], [8.825, 5.439, 6.192], [1.302, 8.326, 9.2], [3.838, 4.085, 7.955], [5.102, 0.592, 10.708], [9.744, 3.51, 12.466], [0.274, 1.742, 6.188], [3.677, 4.759, 11.969], [5.836, 6.219, 12.159], [6.728, 1.001, 6.685], [0.624, 3.317, 6.432], [3.969, 0.378, 14.823], [7.597, 6.834, 10.063], [9.892, 0.103, 10.873], [6.477, 1.127, 8.313], [5.946, 0.094, 9.445], [3.984, 6.093, 14.197], [7.337, 10.074, 10.138], [3.374, 2.165, 11.57], [6.797, 8.0, 7.702], [0.437, 3.377, 9.56], [1.538, 8.068, 6.114], [9.853, 0.628, 8.382], [2.889, 5.972, 6.443], [6.051, 10.086, 6.261], [2.439, 8.407, 11.836], [1.07, 1.92, 9.86], [4.785, 4.361, 5.538], [4.392, 0.324, 13.267], [1.094, 4.307, 10.748], [3.88, 0.623, 11.751], [0.334, 0.513, 9.626], [9.567, 6.902, 5.894], [9.334, 3.39, 9.86], [8.316, 0.249, 11.254], [7.319, 6.237, 11.566], [9.976, 4.324, 5.862], [4.895, 9.647, 8.582], [7.15, 6.618, 8.495], [6.222, 2.207, 5.701], [1.889, 8.318, 13.339], [1.318, 7.904, 10.754], [7.487, 4.775, 5.429], [0.604, 3.731, 7.986], [3.409, 4.463, 6.421], [5.507, 8.925, 7.264], [6.265, 3.812, 5.987], [4.451, 3.405, 11.541], [3.698, 7.41, 11.79], [0.049, 7.833, 8.284], [1.339, 3.655, 13.617], [2.859, 7.511, 6.882], [8.133, 7.14, 12.656], [9.984, 9.557, 6.283], [7.946, 1.846, 11.452], [9.77, 0.587, 6.775], [8.932, 3.742, 21.557], [1.939, 8.993, 21.564], [7.182, 10.406, 22.042], [3.682, 1.347, 23.571], [9.592, 7.969, 18.196], [3.095, 5.543, 15.953], [2.351, 2.1, 19.76], [5.434, 2.494, 23.145], [3.781, 3.32, 19.608], [3.74, 3.854, 16.548], [3.687, 9.038, 23.522], [7.673, 4.909, 16.31], [3.887, 5.982, 19.831], [1.935, 6.271, 21.754], [7.185, 6.597, 23.567], [4.553, 9.75, 15.735], [7.184, 5.156, 22.041], [1.934, 3.743, 21.56], [6.351, 4.271, 15.007], [5.437, 3.74, 21.558], [3.683, 10.406, 22.046], [2.785, 1.486, 17.695], [8.934, 8.99, 21.561], [7.803, 8.265, 16.981], [0.185, 6.597, 23.569], [5.432, 1.019, 21.757], [7.184, 1.348, 23.567], [7.881, 9.322, 15.141], [10.483, 3.77, 17.638], [9.957, 1.333, 14.521], [8.933, 2.494, 23.142], [3.685, 3.788, 23.516], [7.15, 10.465, 19.925], [1.936, 7.742, 23.147], [1.934, 1.02, 21.756], [0.183, 1.348, 23.569], [3.686, 6.595, 23.567], [3.559, 6.784, 17.43], [0.222, 5.777, 19.916], [3.573, 0.455, 20.0], [0.184, 10.407, 22.045], [3.684, 5.156, 22.041], [8.66, 1.119, 19.115], [7.098, 5.263, 20.006], [5.336, 6.818, 18.555], [8.482, 0.792, 15.765], [6.066, 5.014, 17.759], [0.419, 10.285, 17.016], [5.33, 1.943, 17.996], [5.435, 7.743, 23.143], [1.934, 2.493, 23.145], [0.183, 9.039, 23.52], [5.34, 0.249, 19.121], [0.997, 2.626, 16.158], [7.243, 7.543, 18.854], [8.934, 1.018, 21.754], [2.066, 6.375, 19.087], [5.432, 8.991, 21.558], [5.807, 3.642, 19.335], [8.024, 10.289, 17.544], [5.435, 6.268, 21.752], [10.392, 10.424, 19.711], [7.182, 9.039, 23.517], [1.519, 5.057, 17.668], [7.184, 3.79, 23.519], [9.488, 4.058, 15.554], [0.181, 3.79, 23.516], [0.184, 5.158, 22.042], [8.935, 7.743, 23.146], [8.935, 6.27, 21.755], [0.453, 2.582, 19.144], [8.78, 6.345, 19.513], [0.785, 7.104, 13.943], [4.532, 1.87, 15.32], [0.038, 2.963, 14.614], [1.732, 8.294, 18.788], [5.819, 2.757, 14.402], [8.239, 6.659, 15.89], [0.319, 9.211, 18.498], [4.865, 8.755, 16.783], [2.346, 0.478, 15.012], [5.915, 7.625, 16.66], [5.534, 2.989, 12.7], [1.3, 6.223, 15.304], [0.423, 5.964, 12.644], [8.901, 4.962, 18.041], [7.375, 2.523, 19.592], [8.467, 8.561, 13.618], [8.981, 2.105, 17.313], [10.012, 8.225, 14.31], [7.114, 1.673, 14.781], [4.129, 2.431, 16.969], [4.882, 9.022, 18.346], [1.613, 0.98, 16.501]]}, "structure_after_r2SCAN": {"cell_angstrom": [10.5, 10.5, 29.0], "elements": "O O O O O O Si O Si Si Si O O O O O Si Si Si O O O O O O Si Si Si O O O Si O O O O Si O O O O Si O O O O Si Si O O Si Si O O Si O O O O O Si Si Si Si O O O Si O O O Si O O Hf O O Hf Hf Hf O O O Hf O O O O Hf O O O Hf O O Hf O O O O Hf O Hf O O Hf O O O O O O Hf Hf Hf O Hf Hf O O O Hf Hf O Hf O O O Hf O Hf O O O O O O O O Hf Hf O O Hf Ge O Ge O Ge O Ge Be O O O O O O O Ge O O O Be O Ge", "tags": "0100011001001011101011011001110111101000011011110111000011000001101010102222111211211221221221212221112212222111221111111222111212112121212222111111111111111111111111", "positions_angstrom": [[2.609, 7.785, 8.466], [7.717, 4.652, 11.478], [5.663, 5.964, 8.683], [4.306, 8.141, 6.518], [8.296, 1.01, 6.355], [8.084, 9.917, 12.524], [8.626, 3.348, 11.291], [8.242, 5.737, 7.678], [5.286, 4.387, 8.617], [0.734, 4.574, 12.18], [10.488, 8.053, 6.632], [6.395, 3.799, 7.608], [2.836, 10.042, 11.406], [2.153, 3.563, 5.898], [5.236, 3.666, 10.075], [1.443, 9.966, 9.11], [4.312, 6.229, 12.446], [8.825, 5.439, 6.192], [1.305, 8.36, 9.179], [3.838, 4.085, 7.955], [5.144, 0.655, 10.67], [9.831, 3.635, 12.405], [0.274, 1.742, 6.188], [3.676, 4.842, 11.829], [5.858, 6.27, 12.028], [6.728, 1.001, 6.685], [0.624, 3.317, 6.432], [4.062, 0.394, 14.728], [7.656, 6.837, 10.034], [9.925, 0.092, 10.852], [6.477, 1.127, 8.313], [5.958, 0.092, 9.429], [4.015, 6.214, 14.021], [7.371, 10.086, 10.067], [3.391, 2.211, 11.547], [6.797, 8.0, 7.702], [0.445, 3.394, 9.542], [1.538, 8.068, 6.114], [9.853, 0.628, 8.382], [2.889, 5.972, 6.443], [6.051, 10.086, 6.261], [2.498, 8.494, 11.762], [1.072, 1.942, 9.872], [4.785, 4.361, 5.538], [4.52, 0.322, 13.182], [1.129, 4.413, 10.617], [3.928, 0.682, 11.714], [0.358, 0.528, 9.61], [9.567, 6.902, 5.894], [9.35, 3.409, 9.845], [8.341, 0.253, 11.195], [7.365, 6.246, 11.533], [9.976, 4.324, 5.862], [4.895, 9.647, 8.582], [7.15, 6.618, 8.495], [6.222, 2.207, 5.701], [2.07, 8.367, 13.298], [1.311, 8.008, 10.745], [7.487, 4.775, 5.429], [0.604, 3.731, 7.986], [3.409, 4.463, 6.421], [5.507, 8.925, 7.264], [6.265, 3.812, 5.987], [4.449, 3.46, 11.496], [3.743, 7.492, 11.592], [0.049, 7.833, 8.284], [1.469, 3.831, 13.44], [2.859, 7.511, 6.882], [8.173, 7.108, 12.65], [9.984, 9.557, 6.283], [8.02, 1.857, 11.447], [9.77, 0.587, 6.775], [9.068, 4.157, 21.266], [2.075, 9.408, 21.272], [7.318, 10.821, 21.751], [3.818, 1.762, 23.28], [9.737, 8.226, 17.933], [3.204, 5.675, 15.796], [2.451, 2.328, 19.436], [5.57, 2.909, 22.854], [3.893, 3.512, 19.325], [3.914, 3.975, 16.292], [3.823, 9.453, 23.231], [7.784, 5.198, 16.051], [4.009, 6.188, 19.582], [2.071, 6.686, 21.463], [7.321, 7.012, 23.275], [4.471, 9.712, 15.672], [7.319, 5.571, 21.75], [2.07, 4.158, 21.268], [6.483, 4.399, 14.82], [5.573, 4.155, 21.267], [3.819, 10.821, 21.754], [2.86, 1.674, 17.428], [9.069, 9.406, 21.269], [7.894, 8.519, 16.789], [0.321, 7.012, 23.277], [5.568, 1.434, 21.465], [7.32, 1.763, 23.276], [7.98, 9.517, 14.979], [10.609, 4.048, 17.356], [10.106, 1.509, 14.302], [9.069, 2.909, 22.851], [3.821, 4.204, 23.225], [7.278, 10.839, 19.661], [2.072, 8.157, 22.855], [2.07, 1.436, 21.464], [0.319, 1.764, 23.278], [3.822, 7.01, 23.276], [3.756, 7.059, 17.151], [0.377, 6.116, 19.627], [3.692, 0.701, 19.71], [0.32, 10.823, 21.754], [3.82, 5.571, 21.749], [8.81, 1.443, 18.842], [7.144, 5.651, 19.696], [5.613, 6.975, 18.462], [8.638, 0.976, 15.55], [6.208, 5.167, 17.51], [0.465, 10.539, 16.728], [5.46, 2.069, 17.822], [5.571, 8.158, 22.851], [2.07, 2.909, 22.853], [0.319, 9.454, 23.229], [5.448, 0.327, 18.883], [1.101, 2.875, 15.905], [7.425, 7.894, 18.711], [9.07, 1.433, 21.463], [2.225, 6.674, 18.827], [5.568, 9.406, 21.266], [5.927, 3.832, 19.074], [8.144, 10.53, 17.331], [5.571, 6.683, 21.461], [10.564, 10.735, 19.421], [7.317, 9.454, 23.226], [1.737, 5.251, 17.492], [7.32, 4.205, 23.227], [9.575, 4.299, 15.296], [0.317, 4.205, 23.224], [0.32, 5.573, 21.75], [9.07, 8.158, 22.854], [9.071, 6.685, 21.463], [0.527, 2.862, 18.867], [8.941, 6.632, 19.237], [0.864, 7.226, 13.841], [4.7, 1.863, 15.24], [0.097, 3.169, 14.367], [1.876, 8.588, 18.462], [5.903, 2.862, 14.321], [8.381, 6.953, 15.601], [0.445, 9.493, 18.222], [4.716, 8.584, 16.672], [2.446, 0.656, 14.771], [6.077, 7.72, 16.534], [5.53, 3.076, 12.643], [1.354, 6.333, 15.203], [0.484, 6.115, 12.514], [9.038, 5.263, 17.754], [7.603, 2.905, 19.307], [8.506, 8.576, 13.544], [9.112, 2.358, 17.029], [10.144, 8.439, 14.037], [7.262, 1.824, 14.549], [4.252, 2.546, 16.78], [4.989, 9.055, 18.229], [1.684, 1.216, 16.213]]}, "run_times": ["melt and quench of 2 cells with the learned potential PET-MAD, 64 runs (166 atoms): 2,776 to 7,722 s each on 4 vCPUs (AMD EPYC, Intel Xeon).", "r²SCAN relaxation, 128 runs (166 atoms): 108 to 814 s each on 16 vCPUs (AMD EPYC, Intel Xeon).", "HSE06 single point, 4 runs (166 atoms): 473 to 689 s each on 16 vCPUs (AMD EPYC)."]}